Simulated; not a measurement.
{"formula": "RbEu2Br5", "space_group": "I4/mcm", "property": "magnetic ground state among collinear orders", "method": {"name": "r²SCAN+rVV10", "program": "dft", "known_error": "On compounds whose moments are Eu's in our tests, it told rightly whether a magnet has a net moment or is an antiferromagnet in 40 of 65, gave a net moment to 25 of the 51 antiferromagnets, and gave moments to all 6 that have no magnetic order. Its competing phases and elements may have used any of our builds. Put on one zero, their energies agreed within 0.13 meV per atom in nine of ten, but about one magnetic run in fifty ended in another state."}, "notes": ["The moments are spins alone, and a site's is that within a sphere whose radius is about 0.4 of its atom's shortest bond.", "r²SCAN can make the volume of a compound of divalent Eu 5% too small.", "r²SCAN puts europium's filled 4f states too high, so the real gap may be much wider than r²SCAN's."], "caution": "Some of these results are doubtful; see the notes after them.", "values": {"magnetic_order": "ferromagnetic", "kind_of_order_is_decided_in_this_method": false, "net_moment_μB_per_formula_unit": 14.0, "magnetisation_T": 0.65, "site_moments_μB": {"Eu": 6.9}, "list_of_orders": [{"order": "parallel spins", "energy_meV_per_magnetic_atom": 0}, {"order": "spins opposed in none of the Eu–Eu pairs at 3.69 Å, none at 4.48 Å, none at 6.34 Å and all at 7.45 Å", "energy_meV_per_magnetic_atom": 0.1}, {"order": "spins opposed in none of the Eu–Eu pairs at 3.69 Å, all at 4.48 Å, none at 6.34 Å and none at 7.45 Å", "energy_meV_per_magnetic_atom": 1.7}, {"order": "spins opposed in none of the Eu–Eu pairs at 3.69 Å, all at 4.48 Å, none at 6.34 Å and all at 7.45 Å", "energy_meV_per_magnetic_atom": 1.8}, {"order": "spins opposed in all of the Eu–Eu pairs at 3.69 Å, half at 4.48 Å, all at 6.34 Å and all at 7.45 Å", "energy_meV_per_magnetic_atom": 6.9}]}, "structure": {"cell": {"a": 8.39, "c": 14.215}, "sites": [["Rb", "4a", 0, 0, 0.25], ["Eu", "8h", 0.1556, 0.6556, 0], ["Br", "4c", 0, 0, 0], ["Br", "16l", 0.1486, 0.6486, 0.3655]], "relaxed_in": "r²SCAN+rVV10", "starting_structure": "a calculated one from the Open Quantum Materials Database"}, "ground_state": {"method": "r²SCAN+rVV10", "program": "dft", "energy_above_hull_meV_per_atom": 18}, "notes_on_the_results": {"notes": ["By their coarse meshes of k-points, the list's energies can be several meV off.", "The crystal lies 18 meV per atom above another structure of this formula, one built by analogy with a form of RbSr₂Br₅, in space group P2_1/c.", "The magnetic order is undecided, since the lowest states are too close to rank with confidence. One of them has opposed spins and no net moment, and the values are for another. The pairs that Br bridges at over 140° are Eu–Br–Eu at 6.34 Å (180°).", "This is the lowest state found from nine collinear starts. The list's distances and energies, per Eu, are from rougher runs with fewer k-points, on the structure relaxed from parallel spins. With the full k-points, and relaxed only where that promised a gain, the best other state lies 0.1 meV per Eu higher. In the rougher runs, an opposed order at +1.8 meV per Eu has a gap in r²SCAN+rVV10 that is 0.23 eV wider than parallel spins'. The list leaves out further states, from +3.9 up."]}}